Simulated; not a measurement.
{"material": "amorphous B₀.₈Y₀.₂O₁.₅ on 4H-SiC", "family": "amorphous insulators on GaN and silicon carbide", "design": {"channel": "4H-SiC", "host": "B", "guest": "Y", "share": 0.2, "nitrogen": 0}, "what": "one periodic stack of amorphous B₀.₈Y₀.₂O₁.₅ and 4H-SiC(0001), with two interfaces", "formula": "Y9B37C120H24O81Si120", "method": "Quenched from the melt with the learned potential PET-MAD, and partly relaxed in r²SCAN with the channel's inner planes held. The barriers use this stack's line-up, HSE06 edges for the channel, and dielectric-dependent PBE0 edges for the vibrating glass. The channel is two mirrored halves, whose backs are capped with hydrogen and face each other across a gap.", "check_against_measurements": {"summary": "Barriers for holes were compared with 18 photoemission values from three groups, mostly of simple oxides on GaN. A change of insulator within one group's values was 0.63 eV off, against 1.03 eV for predicting no change, but among the metal oxides alone it was hardly better than predicting no change. Barriers for electrons failed the same check (1.6 eV off, no better than no change), and oxynitrides, the interface's own dipole and the other properties are unchecked.", "properties": {"barrier for holes": {"bar": "missed, with an error in a change of 0.63 eV, where 0.5 was allowed and predicting no change gives 1.03", "least_change_taken_as_resolved": "0.65 eV"}}, "failed": {"barrier for electrons": "an error in a change of 1.63 eV, against a bar of 0.50 and 1.60 for predicting no change"}}, "known_limit": "Against 12 measured cases on GaN and SiC, ten of this method's conduction edges were within about 0.8 eV, as often high as low. MgO's was about 3 eV too low, and that of an oxide of Al and Ti 1.5 eV too high. So a change in the barrier for electrons between insulators was no better than predicting none.", "caveats": ["By our own rule, a cell is partly crystallised if its cations' strongest Bragg peak is over half a perfect crystal's. Glassy ones have 0.15 to 0.4 of it, and some lie between.", "The hybrid's gaps of these glasses can miss those of real films by about 2 eV either way. Silica's is 9.9 eV against a measured 8.9 (Afanas'ev and Stesmans, 2000), and MgO's barriers on GaN are 2.3 eV for holes and 0.1 for electrons, against a measured 1.2 and 2.8 (Supardan and colleagues, 2019)."], "quench_ps": 13.8, "partly_crystallised": false, "strongest_bragg_peak_of_the_cations": 0.174, "barriers_ev": {"electrons": 2.012, "holes": 3.285}, "r2scan_gap_at_one_k_point_ev": 3.032, "largest_force_left_ev_angstrom": 0.439, "structure_from_learned_potential": {"lattice_angstrom": [[9.228, 5.328, 0.0], [-9.228, 5.328, 0.0], [0.0, 0.0, 46.794]], "sites_fractional": [["Si", 0.0022, 0.5039, 0.5834], ["Si", 0.1722, 0.8335, 0.588], ["Si", 0.0077, 0.0015, 0.5851], ["Si", 0.1651, 0.337, 0.5862], ["Si", 0.3355, 0.6681, 0.5863], ["Si", 0.3322, 0.1674, 0.584], ["Si", 0.4984, 0.4978, 0.5883], ["Si", 0.6726, 0.8406, 0.5862], ["Si", 0.5013, 0.0018, 0.5826], ["Si", 0.663, 0.325, 0.5849], ["Si", 0.834, 0.6638, 0.5858], ["Si", 0.8322, 0.1628, 0.5834], ["C", 0.1697, 0.669, 0.5716], ["C", 0.333, 0.0009, 0.5716], ["C", 0.1675, 0.1709, 0.5718], ["C", 0.3337, 0.4996, 0.573], ["C", 0.5034, 0.835, 0.5721], ["C", 0.5006, 0.3332, 0.5725], ["C", 0.6667, 0.6677, 0.5743], ["C", 0.8401, 0.0003, 0.5714], ["C", 0.6684, 0.1657, 0.5701], ["C", 0.8294, 0.4959, 0.5722], ["C", 0.0025, 0.8317, 0.5733], ["C", 0.999, 0.3334, 0.5721], ["Si", 0.1676, 0.6678, 0.5319], ["Si", 0.3326, 0.9996, 0.5316], ["Si", 0.1666, 0.1678, 0.5316], ["Si", 0.3334, 0.4997, 0.5325], ["Si", 0.5005, 0.8331, 0.5319], ["Si", 0.5, 0.3335, 0.532], ["Si", 0.6662, 0.6668, 0.5328], ["Si", 0.8346, 0.9996, 0.5315], ["Si", 0.6669, 0.1667, 0.5307], ["Si", 0.8321, 0.4992, 0.5318], ["Si", 0.0005, 0.8328, 0.5324], ["Si", 0.0004, 0.3335, 0.5317], ["C", 0.1667, 0.5, 0.5185], ["C", 0.3333, 0.8333, 0.5185], ["C", 0.1667, 1.0, 0.5185], ["C", 0.3333, 0.3333, 0.5185], ["C", 0.5, 0.6667, 0.5185], ["C", 0.5, 0.1667, 0.5185], ["C", 0.6667, 0.5, 0.5185], ["C", 0.8333, 0.8333, 0.5185], ["C", 0.6667, 1.0, 0.5185], ["C", 0.8333, 0.3333, 0.5185], ["C", 0.0, 0.6667, 0.5185], ["C", 0.0, 0.1667, 0.5185], ["Si", 0.1667, 0.5, 0.478], ["Si", 0.3333, 0.8333, 0.478], ["Si", 0.1667, 1.0, 0.478], ["Si", 0.3333, 0.3333, 0.478], ["Si", 0.5, 0.6667, 0.478], ["Si", 0.5, 0.1667, 0.478], ["Si", 0.6667, 0.5, 0.478], ["Si", 0.8333, 0.8333, 0.478], ["Si", 0.6667, 1.0, 0.478], ["Si", 0.8333, 0.3333, 0.478], ["Si", 0.0, 0.6667, 0.478], ["Si", 0.0, 0.1667, 0.478], ["C", 0.1667, 0.6667, 0.4645], ["C", 0.3333, 0.0, 0.4645], ["C", 0.1667, 0.1667, 0.4645], ["C", 0.3333, 0.5, 0.4645], ["C", 0.5, 0.8333, 0.4645], ["C", 0.5, 0.3333, 0.4645], ["C", 0.6667, 0.6667, 0.4645], ["C", 0.8333, 0.0, 0.4645], ["C", 0.6667, 0.1667, 0.4645], ["C", 0.8333, 0.5, 0.4645], ["C", 0.0, 0.8333, 0.4645], ["C", 0.0, 0.3333, 0.4645], ["Si", 0.1667, 0.6667, 0.4242], ["Si", 0.3333, 0.0, 0.4242], ["Si", 0.1667, 0.1667, 0.4242], ["Si", 0.3333, 0.5, 0.4242], ["Si", 0.5, 0.8333, 0.4242], ["Si", 0.5, 0.3333, 0.4242], ["Si", 0.6667, 0.6667, 0.4242], ["Si", 0.8333, 0.0, 0.4242], ["Si", 0.6667, 0.1667, 0.4242], ["Si", 0.8333, 0.5, 0.4242], ["Si", 0.0, 0.8333, 0.4242], ["Si", 0.0, 0.3333, 0.4242], ["C", 1.0, 0.5, 0.4109], ["C", 0.1667, 0.8333, 0.4109], ["C", 0.0, 0.0, 0.4109], ["C", 0.1667, 0.3333, 0.4109], ["C", 0.3333, 0.6667, 0.4109], ["C", 0.3333, 0.1667, 0.4109], ["C", 0.5, 0.5, 0.4109], ["C", 0.6667, 0.8333, 0.4109], ["C", 0.5, 1.0, 0.4109], ["C", 0.6667, 0.3333, 0.4109], ["C", 0.8333, 0.6667, 0.4109], ["C", 0.8333, 0.1667, 0.4109], ["Si", 1.0, 0.5, 0.3704], ["Si", 0.1667, 0.8333, 0.3704], ["Si", 0.0, 0.0, 0.3704], ["Si", 0.1667, 0.3333, 0.3704], ["Si", 0.3333, 0.6667, 0.3704], ["Si", 0.3333, 0.1667, 0.3704], ["Si", 0.5, 0.5, 0.3704], ["Si", 0.6667, 0.8333, 0.3704], ["Si", 0.5, 1.0, 0.3704], ["Si", 0.6667, 0.3333, 0.3704], ["Si", 0.8333, 0.6667, 0.3704], ["Si", 0.8333, 0.1667, 0.3704], ["C", 0.1667, 0.6667, 0.3569], ["C", 0.3333, 0.0, 0.3569], ["C", 0.1667, 0.1667, 0.3569], ["C", 0.3333, 0.5, 0.3569], ["C", 0.5, 0.8333, 0.3569], ["C", 0.5, 0.3333, 0.3569], ["C", 0.6667, 0.6667, 0.3569], ["C", 0.8333, 0.0, 0.3569], ["C", 0.6667, 0.1667, 0.3569], ["C", 0.8333, 0.5, 0.3569], ["C", 0.0, 0.8333, 0.3569], ["C", 0.0, 0.3333, 0.3569], ["H", 0.1667, 0.6667, 0.3341], ["H", 0.3333, 0.0, 0.3341], ["H", 0.1667, 0.1667, 0.3341], ["H", 0.3333, 0.5, 0.3341], ["H", 0.5, 0.8333, 0.3341], ["H", 0.5, 0.3333, 0.3341], ["H", 0.6667, 0.6667, 0.3341], ["H", 0.8333, 0.0, 0.3341], ["H", 0.6667, 0.1667, 0.3341], ["H", 0.8333, 0.5, 0.3341], ["H", 0.0, 0.8333, 0.3341], ["H", 0.0, 0.3333, 0.3341], ["Si", 0.9978, 0.4958, 0.0014], ["Si", 0.1594, 0.8291, 0.0006], ["Si", 0.9945, 0.9998, 0.0005], ["Si", 0.1708, 0.3358, 0.0008], ["Si", 0.3306, 0.6658, 0.9977], ["Si", 0.3339, 0.165, 0.9998], ["Si", 0.5002, 0.5075, 0.9974], ["Si", 0.671, 0.8368, 0.0002], ["Si", 0.4941, 0.003, 0.9988], ["Si", 0.6693, 0.3442, 0.9989], ["Si", 0.8309, 0.6656, 0.0023], ["Si", 0.8334, 0.1721, 0.0013], ["C", 0.1643, 0.6653, 0.013], ["C", 0.3284, 0.9971, 0.014], ["C", 0.1662, 0.1654, 0.0125], ["C", 0.3342, 0.5029, 0.0134], ["C", 0.5005, 0.8365, 0.0112], ["C", 0.4991, 0.3368, 0.0118], ["C", 0.6658, 0.669, 0.014], ["C", 0.8321, 0.0046, 0.0142], ["C", 0.6637, 0.1709, 0.0118], ["C", 0.8344, 0.5009, 0.0148], ["C", 0.9969, 0.8346, 0.014], ["C", 0.0022, 0.3332, 0.0148], ["Si", 0.1666, 0.6663, 0.0535], ["Si", 0.3325, 0.9992, 0.0539], ["Si", 0.1668, 0.1664, 0.0535], ["Si", 0.334, 0.5009, 0.0534], ["Si", 0.4999, 0.8337, 0.0528], ["Si", 0.4999, 0.3344, 0.0529], ["Si", 0.6657, 0.6667, 0.0539], ["Si", 0.833, 0.0007, 0.0542], ["Si", 0.6656, 0.1675, 0.0532], ["Si", 0.8333, 0.4997, 0.0544], ["Si", 0.9996, 0.8337, 0.0541], ["Si", 0.0009, 0.3334, 0.0544], ["C", 0.1667, 0.5, 0.0671], ["C", 0.3333, 0.8333, 0.0671], ["C", 0.1667, 1.0, 0.0671], ["C", 0.3333, 0.3333, 0.0671], ["C", 0.5, 0.6667, 0.0671], ["C", 0.5, 0.1667, 0.0671], ["C", 0.6667, 0.5, 0.0671], ["C", 0.8333, 0.8333, 0.0671], ["C", 0.6667, 1.0, 0.0671], ["C", 0.8333, 0.3333, 0.0671], ["C", 0.0, 0.6667, 0.0671], ["C", 0.0, 0.1667, 0.0671], ["Si", 0.1667, 0.5, 0.1076], ["Si", 0.3333, 0.8333, 0.1076], ["Si", 0.1667, 1.0, 0.1076], ["Si", 0.3333, 0.3333, 0.1076], ["Si", 0.5, 0.6667, 0.1076], ["Si", 0.5, 0.1667, 0.1076], ["Si", 0.6667, 0.5, 0.1076], ["Si", 0.8333, 0.8333, 0.1076], ["Si", 0.6667, 1.0, 0.1076], ["Si", 0.8333, 0.3333, 0.1076], ["Si", 0.0, 0.6667, 0.1076], ["Si", 0.0, 0.1667, 0.1076], ["C", 0.1667, 0.6667, 0.1211], ["C", 0.3333, 0.0, 0.1211], ["C", 0.1667, 0.1667, 0.1211], ["C", 0.3333, 0.5, 0.1211], ["C", 0.5, 0.8333, 0.1211], ["C", 0.5, 0.3333, 0.1211], ["C", 0.6667, 0.6667, 0.1211], ["C", 0.8333, 0.0, 0.1211], ["C", 0.6667, 0.1667, 0.1211], ["C", 0.8333, 0.5, 0.1211], ["C", 0.0, 0.8333, 0.1211], ["C", 0.0, 0.3333, 0.1211], ["Si", 0.1667, 0.6667, 0.1614], ["Si", 0.3333, 0.0, 0.1614], ["Si", 0.1667, 0.1667, 0.1614], ["Si", 0.3333, 0.5, 0.1614], ["Si", 0.5, 0.8333, 0.1614], ["Si", 0.5, 0.3333, 0.1614], ["Si", 0.6667, 0.6667, 0.1614], ["Si", 0.8333, 0.0, 0.1614], ["Si", 0.6667, 0.1667, 0.1614], ["Si", 0.8333, 0.5, 0.1614], ["Si", 0.0, 0.8333, 0.1614], ["Si", 0.0, 0.3333, 0.1614], ["C", 1.0, 0.5, 0.1748], ["C", 0.1667, 0.8333, 0.1748], ["C", 0.0, 0.0, 0.1748], ["C", 0.1667, 0.3333, 0.1748], ["C", 0.3333, 0.6667, 0.1748], ["C", 0.3333, 0.1667, 0.1748], ["C", 0.5, 0.5, 0.1748], ["C", 0.6667, 0.8333, 0.1748], ["C", 0.5, 1.0, 0.1748], ["C", 0.6667, 0.3333, 0.1748], ["C", 0.8333, 0.6667, 0.1748], ["C", 0.8333, 0.1667, 0.1748], ["Si", 1.0, 0.5, 0.2152], ["Si", 0.1667, 0.8333, 0.2152], ["Si", 0.0, 0.0, 0.2152], ["Si", 0.1667, 0.3333, 0.2152], ["Si", 0.3333, 0.6667, 0.2152], ["Si", 0.3333, 0.1667, 0.2152], ["Si", 0.5, 0.5, 0.2152], ["Si", 0.6667, 0.8333, 0.2152], ["Si", 0.5, 1.0, 0.2152], ["Si", 0.6667, 0.3333, 0.2152], ["Si", 0.8333, 0.6667, 0.2152], ["Si", 0.8333, 0.1667, 0.2152], ["C", 0.1667, 0.6667, 0.2287], ["C", 0.3333, 0.0, 0.2287], ["C", 0.1667, 0.1667, 0.2287], ["C", 0.3333, 0.5, 0.2287], ["C", 0.5, 0.8333, 0.2287], ["C", 0.5, 0.3333, 0.2287], ["C", 0.6667, 0.6667, 0.2287], ["C", 0.8333, 0.0, 0.2287], ["C", 0.6667, 0.1667, 0.2287], ["C", 0.8333, 0.5, 0.2287], ["C", 0.0, 0.8333, 0.2287], ["C", 0.0, 0.3333, 0.2287], ["H", 0.1667, 0.6667, 0.2516], ["H", 0.3333, 0.0, 0.2516], ["H", 0.1667, 0.1667, 0.2516], ["H", 0.3333, 0.5, 0.2516], ["H", 0.5, 0.8333, 0.2516], ["H", 0.5, 0.3333, 0.2516], ["H", 0.6667, 0.6667, 0.2516], ["H", 0.8333, 0.0, 0.2516], ["H", 0.6667, 0.1667, 0.2516], ["H", 0.8333, 0.5, 0.2516], ["H", 0.0, 0.8333, 0.2516], ["H", 0.0, 0.3333, 0.2516], ["O", 0.0254, 0.6845, 0.7727], ["O", 0.6381, 0.629, 0.8131], ["O", 0.3351, 0.1423, 0.9648], ["O", 0.5101, 0.0212, 0.6178], ["O", 0.0715, 0.5504, 0.8078], ["O", 0.2609, 0.421, 0.9174], ["B", 0.9432, 0.3288, 0.9548], ["Y", 0.4567, 0.6478, 0.9304], ["O", 0.2546, 0.6982, 0.775], ["B", 0.2951, 0.4447, 0.7271], ["B", 0.8155, 0.3423, 0.7416], ["O", 0.8885, 0.0534, 0.7629], ["B", 0.3248, 0.7861, 0.7522], ["O", 0.8745, 0.5141, 0.6577], ["O", 0.6565, 0.0244, 0.7618], ["O", 0.358, 0.3866, 0.7119], ["B", 0.3302, 0.2433, 0.8541], ["O", 0.5346, 0.869, 0.9205], ["O", 0.2801, 0.0727, 0.7283], ["O", 0.9667, 0.9856, 0.9656], ["B", 0.1275, 0.4667, 0.8184], ["O", 0.8098, 0.5436, 0.924], ["O", 0.077, 0.2725, 0.7796], ["B", 0.9274, 0.5991, 0.7526], ["O", 0.8139, 0.1412, 0.6179], ["O", 0.9336, 0.4835, 0.7424], ["O", 0.0216, 0.3306, 0.9311], ["O", 0.5033, 0.7827, 0.6768], ["O", 0.8576, 0.8036, 0.8338], ["B", 0.8036, 0.1122, 0.7565], ["O", 0.132, 0.8087, 0.9661], ["Y", 0.6466, 0.5846, 0.8588], ["O", 0.6933, 0.3848, 0.9641], ["O", 0.311, 0.1634, 0.6195], ["O", 0.6787, 0.3104, 0.7391], ["B", 0.7171, 0.6772, 0.6817], ["O", 0.2727, 0.8518, 0.7357], ["Y", 0.3978, 0.3708, 0.6622], ["O", 0.1456, 0.7981, 0.861], ["O", 0.8395, 0.6542, 0.6205], ["O", 0.6995, 0.8793, 0.6206], ["B", 0.2132, 0.5406, 0.6881], ["O", 0.222, 0.1178, 0.8523], ["B", 0.493, 0.1383, 0.6832], ["B", 0.1203, 0.3834, 0.6467], ["O", 0.2266, 0.4432, 0.6675], ["O", 0.1843, 0.1335, 0.6615], ["O", 0.6117, 0.541, 0.6834], ["B", 0.0325, 0.1403, 0.7673], ["O", 0.493, 0.2599, 0.6884], ["B", 0.5814, 0.1516, 0.6327], ["O", 0.154, 0.3369, 0.6219], ["B", 0.9542, 0.4652, 0.6437], ["O", 0.0729, 0.3737, 0.8389], ["B", 0.115, 0.6435, 0.7854], ["B", 0.2083, 0.3907, 0.779], ["O", 0.4607, 0.8006, 0.7496], ["B", 0.7508, 0.6825, 0.7606], ["Y", 0.9597, 0.9639, 0.6756], ["B", 0.4898, 0.7578, 0.8598], ["O", 0.7027, 0.8488, 0.9653], ["O", 0.7298, 0.4311, 0.8541], ["B", 0.1413, 0.0451, 0.7353], ["O", 0.4672, 0.0147, 0.9642], ["B", 0.1465, 0.8504, 0.9383], ["O", 0.6438, 0.2856, 0.62], ["B", 0.7765, 0.0165, 0.6339], ["O", 0.308, 0.4457, 0.7575], ["B", 0.8939, 0.6783, 0.9114], ["B", 0.589, 0.9246, 0.7411], ["B", 0.1673, 0.7023, 0.8719], ["Y", 0.0743, 0.3482, 0.8832], ["B", 0.7735, 0.5219, 0.9523], ["O", 0.5095, 0.5302, 0.9635], ["O", 0.8684, 0.3463, 0.8838], ["O", 0.0417, 0.0177, 0.6207], ["Y", 0.4699, 0.6615, 0.7909], ["O", 0.8422, 0.7086, 0.8877], ["O", 0.1806, 0.6007, 0.8822], ["O", 0.4074, 0.0027, 0.6967], ["O", 0.4557, 0.7266, 0.8318], ["Y", 0.5776, 0.4285, 0.7255], ["O", 0.1371, 0.1095, 0.7604], ["B", 0.8555, 0.6229, 0.6476], ["O", 0.0303, 0.9757, 0.7177], ["O", 0.1912, 0.8445, 0.622], ["Y", 0.0226, 0.9138, 0.8669], ["O", 0.8197, 0.0328, 0.6607], ["O", 0.4328, 0.3713, 0.8558], ["O", 0.8256, 0.6485, 0.9675], ["O", 0.1878, 0.6415, 0.6786], ["O", 0.1816, 0.3338, 0.966], ["O", 0.0077, 0.5197, 0.6176], ["O", 0.3237, 0.6606, 0.9637], ["O", 0.5705, 0.1233, 0.6612], ["B", 0.5898, 0.9287, 0.8958], ["O", 0.7367, 0.032, 0.891], ["B", 0.166, 0.3669, 0.9388], ["O", 0.9816, 0.0933, 0.8861], ["B", 0.8352, 0.9239, 0.9514], ["O", 0.8489, 0.1968, 0.9662], ["O", 0.3427, 0.6768, 0.6201], ["O", 0.8179, 0.6237, 0.7432], ["O", 0.5102, 0.8872, 0.8703], ["O", 0.8373, 0.9297, 0.9226], ["B", 0.852, 0.0233, 0.9004], ["B", 0.6138, 0.8364, 0.6939], ["B", 0.321, 0.978, 0.7203], ["O", 0.6465, 0.9412, 0.7151], ["O", 0.6095, 0.6275, 0.7545], ["O", 0.8495, 0.7167, 0.668], ["O", 0.8295, 0.7755, 0.7821], ["O", 0.2774, 0.9641, 0.9297], ["O", 0.492, 0.4803, 0.6223], ["O", 0.5169, 0.6689, 0.8781], ["B", 0.1787, 0.1019, 0.6336], ["O", 0.9812, 0.461, 0.9666], ["O", 0.9899, 0.3693, 0.6547], ["Y", 0.3454, 0.8166, 0.6526], ["O", 0.0357, 0.7865, 0.9185], ["B", 0.3656, 0.0428, 0.9525], ["B", 0.7988, 0.3876, 0.8688], ["B", 0.7799, 0.7408, 0.81], ["O", 0.7222, 0.7955, 0.6941], ["O", 0.2301, 0.5174, 0.7165], ["O", 0.25, 0.4775, 0.8028], ["O", 0.8621, 0.2432, 0.7444]]}, "structure_after_r2scan": {"lattice_angstrom": [[9.228, 5.328, 0.0], [-9.228, 5.328, 0.0], [0.0, 0.0, 46.794]], "sites_fractional": [["Si", 0.0022, 0.5033, 0.5837], ["Si", 0.1722, 0.8326, 0.5881], ["Si", 0.0064, 0.9998, 0.585], ["Si", 0.1648, 0.336, 0.586], ["Si", 0.3353, 0.6664, 0.5861], ["Si", 0.3311, 0.1668, 0.5846], ["Si", 0.499, 0.4975, 0.5881], ["Si", 0.672, 0.8389, 0.5864], ["Si", 0.5011, 0.0014, 0.5829], ["Si", 0.6633, 0.3246, 0.585], ["Si", 0.834, 0.6637, 0.5861], ["Si", 0.8319, 0.161, 0.5843], ["C", 0.1694, 0.668, 0.5717], ["C", 0.333, 0.001, 0.572], ["C", 0.1669, 0.1699, 0.5719], ["C", 0.3337, 0.4985, 0.5729], ["C", 0.5031, 0.8345, 0.5723], ["C", 0.5002, 0.3321, 0.5728], ["C", 0.667, 0.6671, 0.5743], ["C", 0.8393, 0.9993, 0.5716], ["C", 0.6688, 0.1649, 0.5705], ["C", 0.8298, 0.4959, 0.5726], ["C", 0.0023, 0.8306, 0.5735], ["C", 0.998, 0.3323, 0.5726], ["Si", 0.1676, 0.6676, 0.5319], ["Si", 0.3327, 0.9997, 0.5318], ["Si", 0.1666, 0.1677, 0.5316], ["Si", 0.3333, 0.4995, 0.5324], ["Si", 0.5005, 0.8332, 0.5319], ["Si", 0.4999, 0.3331, 0.5321], ["Si", 0.6664, 0.6668, 0.5328], ["Si", 0.8346, 0.9995, 0.5316], ["Si", 0.6671, 0.1666, 0.531], ["Si", 0.832, 0.4989, 0.5319], ["Si", 0.0005, 0.8325, 0.5324], ["Si", 0.9998, 0.333, 0.5318], ["C", 0.1667, 0.5, 0.5185], ["C", 0.3333, 0.8333, 0.5185], ["C", 0.1667, 1.0, 0.5185], ["C", 0.3333, 0.3333, 0.5185], ["C", 0.5, 0.6667, 0.5185], ["C", 0.5, 0.1667, 0.5185], ["C", 0.6667, 0.5, 0.5185], ["C", 0.8333, 0.8333, 0.5185], ["C", 0.6667, 1.0, 0.5185], ["C", 0.8333, 0.3333, 0.5185], ["C", 0.0, 0.6667, 0.5185], ["C", 0.0, 0.1667, 0.5185], ["Si", 0.1667, 0.5, 0.478], ["Si", 0.3333, 0.8333, 0.478], ["Si", 0.1667, 1.0, 0.478], ["Si", 0.3333, 0.3333, 0.478], ["Si", 0.5, 0.6667, 0.478], ["Si", 0.5, 0.1667, 0.478], ["Si", 0.6667, 0.5, 0.478], ["Si", 0.8333, 0.8333, 0.478], ["Si", 0.6667, 1.0, 0.478], ["Si", 0.8333, 0.3333, 0.478], ["Si", 0.0, 0.6667, 0.478], ["Si", 0.0, 0.1667, 0.478], ["C", 0.1667, 0.6667, 0.4645], ["C", 0.3333, 0.0, 0.4645], ["C", 0.1667, 0.1667, 0.4645], ["C", 0.3333, 0.5, 0.4645], ["C", 0.5, 0.8333, 0.4645], ["C", 0.5, 0.3333, 0.4645], ["C", 0.6667, 0.6667, 0.4645], ["C", 0.8333, 0.0, 0.4645], ["C", 0.6667, 0.1667, 0.4645], ["C", 0.8333, 0.5, 0.4645], ["C", 0.0, 0.8333, 0.4645], ["C", 0.0, 0.3333, 0.4645], ["Si", 0.1667, 0.6667, 0.4242], ["Si", 0.3333, 0.0, 0.4242], ["Si", 0.1667, 0.1667, 0.4242], ["Si", 0.3333, 0.5, 0.4242], ["Si", 0.5, 0.8333, 0.4242], ["Si", 0.5, 0.3333, 0.4242], ["Si", 0.6667, 0.6667, 0.4242], ["Si", 0.8333, 0.0, 0.4242], ["Si", 0.6667, 0.1667, 0.4242], ["Si", 0.8333, 0.5, 0.4242], ["Si", 0.0, 0.8333, 0.4242], ["Si", 0.0, 0.3333, 0.4242], ["C", 1.0, 0.5, 0.4109], ["C", 0.1667, 0.8333, 0.4109], ["C", 0.0, 0.0, 0.4109], ["C", 0.1667, 0.3333, 0.4109], ["C", 0.3333, 0.6667, 0.4109], ["C", 0.3333, 0.1667, 0.4109], ["C", 0.5, 0.5, 0.4109], ["C", 0.6667, 0.8333, 0.4109], ["C", 0.5, 1.0, 0.4109], ["C", 0.6667, 0.3333, 0.4109], ["C", 0.8333, 0.6667, 0.4109], ["C", 0.8333, 0.1667, 0.4109], ["Si", 1.0, 0.5, 0.3704], ["Si", 0.1667, 0.8333, 0.3704], ["Si", 0.0, 0.0, 0.3704], ["Si", 0.1667, 0.3333, 0.3704], ["Si", 0.3333, 0.6667, 0.3704], ["Si", 0.3333, 0.1667, 0.3704], ["Si", 0.5, 0.5, 0.3704], ["Si", 0.6667, 0.8333, 0.3704], ["Si", 0.5, 1.0, 0.3704], ["Si", 0.6667, 0.3333, 0.3704], ["Si", 0.8333, 0.6667, 0.3704], ["Si", 0.8333, 0.1667, 0.3704], ["C", 0.1667, 0.6667, 0.3569], ["C", 0.3333, 0.0, 0.3569], ["C", 0.1667, 0.1667, 0.3569], ["C", 0.3333, 0.5, 0.3569], ["C", 0.5, 0.8333, 0.3569], ["C", 0.5, 0.3333, 0.3569], ["C", 0.6667, 0.6667, 0.3569], ["C", 0.8333, 0.0, 0.3569], ["C", 0.6667, 0.1667, 0.3569], ["C", 0.8333, 0.5, 0.3569], ["C", 0.0, 0.8333, 0.3569], ["C", 0.0, 0.3333, 0.3569], ["H", 0.1667, 0.6667, 0.3341], ["H", 0.3333, 0.0, 0.3341], ["H", 0.1667, 0.1667, 0.3341], ["H", 0.3333, 0.5, 0.3341], ["H", 0.5, 0.8333, 0.3341], ["H", 0.5, 0.3333, 0.3341], ["H", 0.6667, 0.6667, 0.3341], ["H", 0.8333, 0.0, 0.3341], ["H", 0.6667, 0.1667, 0.3341], ["H", 0.8333, 0.5, 0.3341], ["H", 0.0, 0.8333, 0.3341], ["H", 0.0, 0.3333, 0.3341], ["Si", 0.9973, 0.4951, 0.0015], ["Si", 0.1583, 0.8278, 0.0003], ["Si", 0.9938, 0.9984, 0.0006], ["Si", 0.1702, 0.3346, 0.0009], ["Si", 0.3298, 0.6646, 0.9982], ["Si", 0.3332, 0.1639, 0.9998], ["Si", 0.4994, 0.5053, 0.9982], ["Si", 0.6703, 0.835, 0.0005], ["Si", 0.4936, 0.0017, 0.9989], ["Si", 0.6688, 0.3435, 0.9988], ["Si", 0.8306, 0.6649, 0.0022], ["Si", 0.8326, 0.1707, 0.0014], ["C", 0.1637, 0.6647, 0.0129], ["C", 0.3275, 0.9957, 0.0138], ["C", 0.1655, 0.1643, 0.0124], ["C", 0.3333, 0.5015, 0.0136], ["C", 0.5, 0.8355, 0.0112], ["C", 0.4986, 0.3351, 0.0119], ["C", 0.6657, 0.6678, 0.0142], ["C", 0.8315, 0.0037, 0.0141], ["C", 0.6633, 0.1702, 0.0117], ["C", 0.834, 0.5003, 0.0147], ["C", 0.9966, 0.8337, 0.0138], ["C", 0.0018, 0.3323, 0.0147], ["Si", 0.1662, 0.666, 0.0535], ["Si", 0.3321, 0.9988, 0.0538], ["Si", 0.1666, 0.1659, 0.0535], ["Si", 0.3337, 0.5006, 0.0535], ["Si", 0.4999, 0.8337, 0.0528], ["Si", 0.4999, 0.3339, 0.053], ["Si", 0.6659, 0.6666, 0.054], ["Si", 0.833, 0.0007, 0.0541], ["Si", 0.6655, 0.1674, 0.0532], ["Si", 0.8332, 0.4996, 0.0543], ["Si", 0.9995, 0.8335, 0.0541], ["Si", 0.0008, 0.3333, 0.0544], ["C", 0.1667, 0.5, 0.0671], ["C", 0.3333, 0.8333, 0.0671], ["C", 0.1667, 1.0, 0.0671], ["C", 0.3333, 0.3333, 0.0671], ["C", 0.5, 0.6667, 0.0671], ["C", 0.5, 0.1667, 0.0671], ["C", 0.6667, 0.5, 0.0671], ["C", 0.8333, 0.8333, 0.0671], ["C", 0.6667, 1.0, 0.0671], ["C", 0.8333, 0.3333, 0.0671], ["C", 0.0, 0.6667, 0.0671], ["C", 0.0, 0.1667, 0.0671], ["Si", 0.1667, 0.5, 0.1076], ["Si", 0.3333, 0.8333, 0.1076], ["Si", 0.1667, 1.0, 0.1076], ["Si", 0.3333, 0.3333, 0.1076], ["Si", 0.5, 0.6667, 0.1076], ["Si", 0.5, 0.1667, 0.1076], ["Si", 0.6667, 0.5, 0.1076], ["Si", 0.8333, 0.8333, 0.1076], ["Si", 0.6667, 1.0, 0.1076], ["Si", 0.8333, 0.3333, 0.1076], ["Si", 0.0, 0.6667, 0.1076], ["Si", 0.0, 0.1667, 0.1076], ["C", 0.1667, 0.6667, 0.1211], ["C", 0.3333, 0.0, 0.1211], ["C", 0.1667, 0.1667, 0.1211], ["C", 0.3333, 0.5, 0.1211], ["C", 0.5, 0.8333, 0.1211], ["C", 0.5, 0.3333, 0.1211], ["C", 0.6667, 0.6667, 0.1211], ["C", 0.8333, 0.0, 0.1211], ["C", 0.6667, 0.1667, 0.1211], ["C", 0.8333, 0.5, 0.1211], ["C", 0.0, 0.8333, 0.1211], ["C", 0.0, 0.3333, 0.1211], ["Si", 0.1667, 0.6667, 0.1614], ["Si", 0.3333, 0.0, 0.1614], ["Si", 0.1667, 0.1667, 0.1614], ["Si", 0.3333, 0.5, 0.1614], ["Si", 0.5, 0.8333, 0.1614], ["Si", 0.5, 0.3333, 0.1614], ["Si", 0.6667, 0.6667, 0.1614], ["Si", 0.8333, 0.0, 0.1614], ["Si", 0.6667, 0.1667, 0.1614], ["Si", 0.8333, 0.5, 0.1614], ["Si", 0.0, 0.8333, 0.1614], ["Si", 0.0, 0.3333, 0.1614], ["C", 1.0, 0.5, 0.1748], ["C", 0.1667, 0.8333, 0.1748], ["C", 0.0, 0.0, 0.1748], ["C", 0.1667, 0.3333, 0.1748], ["C", 0.3333, 0.6667, 0.1748], ["C", 0.3333, 0.1667, 0.1748], ["C", 0.5, 0.5, 0.1748], ["C", 0.6667, 0.8333, 0.1748], ["C", 0.5, 1.0, 0.1748], ["C", 0.6667, 0.3333, 0.1748], ["C", 0.8333, 0.6667, 0.1748], ["C", 0.8333, 0.1667, 0.1748], ["Si", 1.0, 0.5, 0.2152], ["Si", 0.1667, 0.8333, 0.2152], ["Si", 0.0, 0.0, 0.2152], ["Si", 0.1667, 0.3333, 0.2152], ["Si", 0.3333, 0.6667, 0.2152], ["Si", 0.3333, 0.1667, 0.2152], ["Si", 0.5, 0.5, 0.2152], ["Si", 0.6667, 0.8333, 0.2152], ["Si", 0.5, 1.0, 0.2152], ["Si", 0.6667, 0.3333, 0.2152], ["Si", 0.8333, 0.6667, 0.2152], ["Si", 0.8333, 0.1667, 0.2152], ["C", 0.1667, 0.6667, 0.2287], ["C", 0.3333, 0.0, 0.2287], ["C", 0.1667, 0.1667, 0.2287], ["C", 0.3333, 0.5, 0.2287], ["C", 0.5, 0.8333, 0.2287], ["C", 0.5, 0.3333, 0.2287], ["C", 0.6667, 0.6667, 0.2287], ["C", 0.8333, 0.0, 0.2287], ["C", 0.6667, 0.1667, 0.2287], ["C", 0.8333, 0.5, 0.2287], ["C", 0.0, 0.8333, 0.2287], ["C", 0.0, 0.3333, 0.2287], ["H", 0.1667, 0.6667, 0.2516], ["H", 0.3333, 0.0, 0.2516], ["H", 0.1667, 0.1667, 0.2516], ["H", 0.3333, 0.5, 0.2516], ["H", 0.5, 0.8333, 0.2516], ["H", 0.5, 0.3333, 0.2516], ["H", 0.6667, 0.6667, 0.2516], ["H", 0.8333, 0.0, 0.2516], ["H", 0.6667, 0.1667, 0.2516], ["H", 0.8333, 0.5, 0.2516], ["H", 0.0, 0.8333, 0.2516], ["H", 0.0, 0.3333, 0.2516], ["O", 0.0217, 0.6532, 0.7716], ["O", 0.6779, 0.6527, 0.8175], ["O", 0.3353, 0.141, 0.9648], ["O", 0.5107, 0.021, 0.6185], ["O", 0.06, 0.5141, 0.8065], ["O", 0.2584, 0.4133, 0.9173], ["B", 0.9417, 0.3272, 0.9549], ["Y", 0.4553, 0.6407, 0.9323], ["O", 0.2536, 0.6729, 0.7767], ["B", 0.3018, 0.4464, 0.7255], ["B", 0.8147, 0.3236, 0.7334], ["O", 0.9156, 0.048, 0.7421], ["B", 0.3445, 0.7708, 0.7569], ["O", 0.8776, 0.5173, 0.6582], ["O", 0.7017, 0.032, 0.76], ["O", 0.3563, 0.3797, 0.7105], ["B", 0.3347, 0.2557, 0.8435], ["O", 0.5372, 0.8612, 0.9196], ["O", 0.3264, 0.0569, 0.7371], ["O", 0.9651, 0.9824, 0.9656], ["B", 0.1116, 0.4264, 0.8173], ["O", 0.8071, 0.5458, 0.9232], ["O", 0.063, 0.2578, 0.7683], ["B", 0.9251, 0.5736, 0.7508], ["O", 0.8135, 0.1354, 0.6191], ["O", 0.9319, 0.4606, 0.7392], ["O", 0.021, 0.3289, 0.9312], ["O", 0.5002, 0.7614, 0.6764], ["O", 0.9175, 0.8509, 0.8269], ["B", 0.8231, 0.1043, 0.7429], ["O", 0.1295, 0.8067, 0.9657], ["Y", 0.6372, 0.5591, 0.8603], ["O", 0.6935, 0.3862, 0.9637], ["O", 0.3069, 0.1644, 0.6204], ["O", 0.6773, 0.2901, 0.7345], ["B", 0.7182, 0.6698, 0.6831], ["O", 0.3117, 0.8305, 0.7352], ["Y", 0.3966, 0.367, 0.6604], ["O", 0.1611, 0.7973, 0.8595], ["O", 0.8387, 0.6556, 0.6211], ["O", 0.6972, 0.8745, 0.6211], ["B", 0.2194, 0.545, 0.6872], ["O", 0.2367, 0.1309, 0.8499], ["B", 0.4923, 0.129, 0.6825], ["B", 0.1204, 0.3827, 0.6464], ["O", 0.228, 0.4443, 0.6672], ["O", 0.1739, 0.1336, 0.6618], ["O", 0.6166, 0.531, 0.6837], ["B", 0.0456, 0.1354, 0.7548], ["O", 0.4759, 0.2419, 0.6876], ["B", 0.5875, 0.1519, 0.6329], ["O", 0.1542, 0.335, 0.6219], ["B", 0.9563, 0.4671, 0.644], ["O", 0.0614, 0.339, 0.8387], ["B", 0.1101, 0.6122, 0.7848], ["B", 0.1956, 0.3705, 0.7743], ["O", 0.4864, 0.8041, 0.7625], ["B", 0.751, 0.66, 0.7609], ["Y", 0.9644, 0.964, 0.6811], ["B", 0.4846, 0.7221, 0.862], ["O", 0.7016, 0.8442, 0.9654], ["O", 0.6678, 0.3727, 0.866], ["B", 0.1873, 0.0368, 0.7348], ["O", 0.4659, 0.0121, 0.9641], ["B", 0.1463, 0.8477, 0.9378], ["O", 0.6461, 0.2854, 0.6204], ["B", 0.7788, 0.0095, 0.6346], ["O", 0.3086, 0.441, 0.7559], ["B", 0.8978, 0.675, 0.9091], ["B", 0.6012, 0.9124, 0.7465], ["B", 0.171, 0.6928, 0.8694], ["Y", 0.0699, 0.3332, 0.8836], ["B", 0.7731, 0.5231, 0.952], ["O", 0.5093, 0.5262, 0.9643], ["O", 0.8634, 0.3321, 0.8854], ["O", 0.0384, 0.0153, 0.6205], ["Y", 0.4684, 0.6128, 0.7953], ["O", 0.8532, 0.6986, 0.8834], ["O", 0.1743, 0.5849, 0.8792], ["O", 0.4106, 0.9908, 0.6955], ["O", 0.4371, 0.6707, 0.8352], ["Y", 0.57, 0.4057, 0.7244], ["O", 0.1611, 0.1161, 0.7549], ["B", 0.8571, 0.6253, 0.6479], ["O", 0.0945, 0.9551, 0.7149], ["O", 0.1935, 0.8426, 0.6223], ["Y", 0.0428, 0.9185, 0.8651], ["O", 0.8219, 0.0206, 0.6617], ["O", 0.4309, 0.3837, 0.8372], ["O", 0.8253, 0.6487, 0.9673], ["O", 0.1887, 0.6424, 0.6779], ["O", 0.1812, 0.3321, 0.9661], ["O", 0.0101, 0.5214, 0.618], ["O", 0.3221, 0.6576, 0.9642], ["O", 0.5821, 0.1271, 0.6617], ["B", 0.595, 0.9127, 0.8946], ["O", 0.7419, 0.0163, 0.8896], ["B", 0.1639, 0.3621, 0.939], ["O", 0.9888, 0.0814, 0.8872], ["B", 0.8341, 0.9155, 0.9515], ["O", 0.8477, 0.1952, 0.9661], ["O", 0.3425, 0.6717, 0.62], ["O", 0.8152, 0.6002, 0.7427], ["O", 0.5169, 0.8592, 0.869], ["O", 0.8346, 0.9124, 0.9225], ["B", 0.8557, 0.0074, 0.9002], ["B", 0.5991, 0.8101, 0.696], ["B", 0.3507, 0.9611, 0.7224], ["O", 0.6117, 0.9023, 0.7183], ["O", 0.6051, 0.5905, 0.7583], ["O", 0.8501, 0.7185, 0.6688], ["O", 0.8364, 0.7708, 0.7788], ["O", 0.2768, 0.9623, 0.9296], ["O", 0.494, 0.482, 0.6222], ["O", 0.5116, 0.6384, 0.8818], ["B", 0.1717, 0.1015, 0.6338], ["O", 0.9796, 0.4593, 0.9665], ["O", 0.9906, 0.3696, 0.6549], ["Y", 0.3487, 0.8133, 0.6515], ["O", 0.0383, 0.7828, 0.9171], ["B", 0.3648, 0.0411, 0.9526], ["B", 0.7639, 0.3502, 0.8764], ["B", 0.8151, 0.7629, 0.8086], ["O", 0.7161, 0.7802, 0.6979], ["O", 0.2451, 0.5271, 0.7156], ["O", 0.2279, 0.43, 0.8009], ["O", 0.8592, 0.2238, 0.7278]]}, "definitions": "The barrier for holes is the channel's valence edge less the insulator's, and that for electrons is the insulator's conduction edge less the channel's. By our own rule, the glass's valence edge passes over one filled level for every 20 anions, which in oxides usually puts it 0.2 to 0.7 eV under the highest, and with nitrogen can put it further. Its conduction edge passes over up to as many empty levels that are spread over fewer than ten atoms.", "run_times": ["r²SCAN and HSE06 on the channel's crystal (8 atoms): 8 s on 16 vCPUs (Intel Xeon).", "melt, quench and vibrations of the glass with PET-MAD, 6 runs (125 atoms): 1,165 to 4,901 s each on 4 vCPUs (AMD EPYC, Intel Xeon).", "r²SCAN relaxation of the glass in the DFT code, 6 runs (125 atoms): 415 to 744 s each on 16 vCPUs (AMD EPYC, Intel Xeon).", "levels of the glass in the DFT code, once with HSE06 and twice with dielectric-dependent PBE0, 6 runs (125 atoms): 225 to 675 s each on 16 vCPUs (AMD EPYC, Intel Xeon).", "melt and quench of the insulator on the channel with PET-MAD, 10 runs (295 atoms): 1,354 to 3,001 s each on 16 vCPUs (AMD EPYC, Intel Xeon).", "r²SCAN relaxation of the stack in the DFT code, 10 runs (391 atoms): 212 to 540 s each on 16 vCPUs (Intel Xeon)."]}